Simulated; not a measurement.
{"formula": "La2AuZn4Si3", "space_group": "P-4m2", "property": "Mössbauer parameters", "of": {"nucleus": "197Au"}, "method": {"name": "r²SCAN", "program": "dft", "known_error": "Those of linear gold(I) were 11 to 38% too small, and those of square-planar gold(III) up to 1.9 mm/s off, most of all where the measured one is near zero."}, "notes": ["Spin–orbit coupling is left out, which can move the gradients at and beside Au. In our tests it moved some heavy elements' by next to nothing, and Bi's in Bi₂Se₃ by over half.", "The line was fitted to shifts from −1.47 to +2.45 mm/s, so one outside that range may be further off."], "values": {"sites": {"Au": {"isomer_shift_mm_per_s": null, "quadrupole_splitting_mm_per_s": -2.43, "Vzz_1e21_V_per_m2": -22.9, "asymmetry": 0, "Vzz_axis": "along c"}}}, "structure": {"cell": {"a": 4.265, "c": 10.434}, "sites": [["La", "2g", 0, 0.5, 0.2525], ["Au", "1a", 0, 0, 0], ["Zn", "1c", 0.5, 0.5, 0.5], ["Zn", "1d", 0, 0, 0.5], ["Zn", "2g", 0, 0.5, 0.8654], ["Si", "1b", 0.5, 0.5, 0], ["Si", "2g", 0, 0.5, 0.6331]], "relaxed_in": "r²SCAN", "starting_structure": "a calculated one from the Alexandria database"}, "ground_state": {"method": "r²SCAN", "program": "dft", "energy_above_hull_meV_per_atom": 49, "magnetic_order": "none"}, "notes_on_the_results": {"notes": ["The parameters are for atoms at rest. Velocities are for the γ ray of 77.3 keV. The splitting has the sign of eQVzz, for the ground level's tabulated quadrupole moment Q of +547 mb (Stone, IAEA, INDC(NDS)-0833, 2021).", "At Au the isomer shift comes out as +3.34 mm/s.", "By Löwdin's projections in the DFT code, Au's d orbitals hold 9.65 electrons, and dxy + dx²−y² − (dxz + dyz)/2 − dz² is +0.02, with z along the axis of Vzz. These counts move charge from anions to cations, so they compare only between sites with like neighbours, and to about 0.03 electron. A positive imbalance makes Vzz more positive, but uneven p orbitals, which aren't counted, often outweigh it.", "The isomer shift is against a source in Pt, from the density at the nucleus by a straight line that is fitted to the measured shifts of 12 sites. It misses those by nearly a fifth of their range, so the shift isn't given as a value."]}, "run_times": {"this_property": ["r²SCAN single point with electric field gradients (10 atoms, 2,250 k-points): 3.8 min on 4 vCPUs (Intel Xeon).", "r²SCAN single point with electric field gradients on a coarser k-mesh as a check (10 atoms, 968 k-points): 75 s on 4 vCPUs (Intel Xeon).", "r²SCAN single point (10 atoms, 486 k-points): 57 s on 4 vCPUs (Intel Xeon).", "Together these used 24 vCPU-minutes."]}}